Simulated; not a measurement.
{"formula": "AgNiSbS3", "space_group": "P2_12_12_1", "property": "point defect", "of": {"defect": "Ni vacancy"}, "method": {"name": "r²SCAN supercell at one k-point, searched from several starting structures in PBEsol, corrected for its size, and set against HSE06's band edges", "program": "VASP 6.6.1, with our DFT code for the band edges and the permittivity, and pydefect 0.10.1 for the correction"}, "notes": ["Charges from +2 to −2 were calculated, in a supercell of 96 atoms whose images lie 12.8 Å apart. There, at one mean-value k-point, away from Γ, VASP relaxed 29 defect structures with PBEsol, and then, with r²SCAN, the best at each charge that the defect held. A relaxation stops, often at its first step in the second functional, once it is predicted to gain under 4 meV more in the first or 8 meV in the second, and that gain is counted. One that runs out of steps may have up to 50 meV left. The size correction (after Kumagai and Oba) uses a static permittivity of 15 to 21 by axis.", "The remaining notes are on the crystal's structure and ground state.", "r²SCAN puts Cu's and Ag's filled d levels too high, so such a compound's gap is typically 0.6 to 1.1 eV too narrow, and can close."], "caution": "Some of these results are doubtful; see the notes after them.", "structure": {"cell": {"a": 5.075, "b": 7.727, "c": 13.024}, "sites": [["Ag", "4a", 0.0277, 0.1283, 0.4399], ["Ni", "4a", 0.018, 0.6125, 0.7445], ["Sb", "4a", -0.0054, 0.1524, 0.1333], ["S", "4a", 0.1638, 0.1246, 0.911], ["S", "4a", 0.1952, 0.3563, 0.7097], ["S", "4a", 0.2126, 0.6047, 0.8942]], "relaxed_in": "r²SCAN", "starting_structure": "a calculated one from the Open Quantum Materials Database"}, "values": {"host_band_gap_eV": 1.72, "stable_charges": [2, 0, -2], "further_charges_may_be_stable": true, "transition_levels": [{"charges": "+2/0", "above_valence_band_eV": 0.06, "below_conduction_band_eV": 1.67}, {"charges": "0/-2", "above_valence_band_eV": 0.8, "below_conduction_band_eV": 0.92}], "formation_energy_with_fermi_level_at_valence_band_top_eV": {"+2": 1.27, "0": 1.38, "-2": 2.99}, "formation_energy_with_fermi_level_in_mid_gap_eV": 1.26, "growth_for_these_energies": {"favours_the_defect": "most", "chemical_potentials_from_elements_at_0_K_eV": {"Ni": -0.5}, "in_equilibrium_with": ["the phases into which the crystal would decompose, in its place", "solid NiS", "solid Ni₃S₄ from the Materials Project"]}, "opposite_growth": {"chemical_potentials_from_elements_at_0_K_eV": {"Ni": -0.48}, "in_equilibrium_with": ["the phases into which the crystal would decompose, in its place", "elemental Ag", "solid NiS", "solid AgSbS₂ from the Materials Project", "solid NiSbS from the Materials Project"], "adds_to_formation_energy_eV": 0.01}}, "ground_state": {"method": "r²SCAN", "program": "our DFT code", "energy_above_hull_meV_per_atom": 33, "magnetic_order": "none"}, "notes_on_the_results": {"notes": ["Aligned by the mean electrostatic potential, HSE06's valence-band top lies 0.62 eV below r²SCAN's, and its conduction-band bottom 0.44 eV above r²SCAN's, whose gap is 0.67 eV with the supercell's settings. These values leave out spin–orbit coupling, which narrows the ground state's gap by 0.02 eV. Unless it is said below, a deep level stays put while those edges move, so its depth changes by that edge's shift.", "The level (+2/0) takes more than one electron at once, and there the charge +1 lies at most 0.06 eV higher (which is what a free hole adds to the charge of 0), so the size of any negative U isn't known. The level (0/−2) takes more than one electron at once (negative U), and there the charge −1 lies 0.28 eV higher with its hole self-trapped (and its self-interaction taken out).", "At a charge of −2, its 4 nearest S (at first 2.19 to 2.25 Å away) move by up to 0.2 Å outwards. At a charge of 0, its 4 nearest S (at first 2.19 to 2.25 Å away) move by up to 0.3 Å outwards and 0.1 Å inwards, and two S have formed a bond of 2.23 Å. At a charge of +2, its 4 nearest S (at first 2.19 to 2.25 Å away) move by up to 0.1 Å outwards and 0.5 Å inwards, and 4 atoms have between them formed 2 S–S bonds of 2.10 to 2.14 Å.", "These energies put the crystal 33 meV per atom above its competing phases of other formulas, so it is taken as level with them, which narrows the chemical potentials' range or fixes them.", "The following capture's numbers are only for information, and aren't settled, since one of its two states is never stable. At a charge of −1 the defect can capture an electron from the conduction-band bottom, which frees 1.21 eV. The atoms then move, by 3.7 amu^½ Å in mass-weighted distance, and give 0.13 eV to phonons, so the emission peaks at 1.08 eV. Of that relaxation, 0.04 eV is the correction for the cell's size, mostly for the ions' polarisation beyond it. The motion and its forces are only those within the cell. By the forces that set off that motion, the phonons' mean energy is 19 meV, and so the Huang–Rhys factor is 6.9. That makes the band 0.11 eV wide at half its height in the cold, and 0.20 eV at 300 K. The two states' parabolas cross 2.3 eV up, which is the classical barrier to capture without light. Any error in HSE06's gap passes into these energies. This capture is at the level (−1/−2), 0.52 eV above the valence-band top and 1.21 eV below the conduction-band bottom. That isn't among the levels above, since the state at a charge of −1 misses being stable by 0.28 eV where it comes nearest. In that state the hole traps itself. 24% of its orbital is on one Ni, with 35% in all on three S, 7% on one Ag and 6% on another Ni, up to 5.0 Å away. The first Ni's 4 bonds to S, of 2.17 to 2.24 Å, change by between −0.03 and +0.02 Å.", "At a charge of 0 or above, the vacancy's holes can bond the anions around it in many ways. So further starting structures brought those anions together, or moved one towards the empty site. The most promising new structures, if any, were also relaxed in r²SCAN, and count where it finds them clearly lower. A still lower one isn't ruled out. That near the valence-band top, and at so high a charge, (+2/0) may not lie in the gap at all, given the error of the correction for the cell's size.", "With the Fermi level at the valence-band top, the formation energy is 2.47 eV at a charge of −1. By these runs that charge is never stable.", "With the Fermi level less than 0.23 eV below the conduction-band bottom its energy is below zero, so it would form until it had pushed the Fermi level back.", "The level (+2/0) lies inside r²SCAN's own valence band, and would leave the gap if it moved with that edge to HSE06's."], "on_the_method": {"known_error": "This sort of defect wasn't checked systematically, but donors' levels deeper than 0.1 eV were 0.4 eV from measured ones on average, and anion vacancies' 0.6 eV; formation energies were 0.5 eV off for Schottky and Frenkel pairs, nearly all in halides, and a like calculation of neutral oxygen vacancies was 0.8 eV off."}}, "run_times": {"this_property": ["Our DFT code, r²SCAN single point (24 atoms, 24 k-points): 36 s on 4 vCPUs (Intel Xeon).", "Our DFT code, HSE06 single point with band energies (24 atoms, 30 k-points, bands at 7 k-points): 3.8 min on 32 vCPUs (AMD EPYC).", "Our DFT code, r²SCAN single point with band energies (24 atoms, 48 k-points, bands at 4 k-points): 69 s on 4 vCPUs (Intel Xeon).", "Our DFT code, r²SCAN DFPT Γ-point phonons, permittivity and Born charges with their ground state (24 atoms, 80 k-points, further k-points of its own for the field's response): 9.6 min on 16 vCPUs (Intel Xeon).", "pydefect, finite-size charge corrections, 26 runs: 2 to 4 s each on 4 vCPUs, summing to 63 s.", "Its runs, timed or not, include those on the perfect crystal, and any on an element, but not those behind its hull of competing phases."]}}